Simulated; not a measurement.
{"formula": "V3FeRu2", "space_group": "P4/mmm", "property": "relaxed structure and formation energy", "method": {"name": "r²SCAN", "program": "dft", "known_error": "On magnetic metals in our tests, it missed measured formation enthalpies by 0.08 eV per atom and volumes by 2% on average. Its competing phases and elements may have used any of our builds. Put on one zero, their energies agreed within 0.13 meV per atom in nine of ten, but about one magnetic run in fifty ended in another state."}, "notes": ["A learned potential took the relaxation's first steps, and DFT finished it. No distortion of lower symmetry was looked for, except any that an order of spins or orbitals brings, so the crystal may be unstable against one.", "The hull is built from a list of measured and predicted phases of these elements, in the same method. Most of those were relaxed by a learned potential and then loosely by DFT, which in a few left the potential's cell as it was.", "In our tests the cohesive energies of 22 transition metals missed by 0.4 eV per atom on average, and a compound carries its elements' errors in proportion.", "The states at the Fermi level are averaged over about 0.1 eV.", "A label such as V1 counts that element's sites, in the structure's order.", "The formation energy is relative to bcc V, ferromagnetic bcc Fe and hcp Ru.", "Our list of phases has no other structure of this formula, so none was compared.", "r²SCAN puts the magnetic metals Cr, Fe and Co too low in energy beside many of their compounds, so one that has been made can seem unstable, most of all where that element is among its competing phases. In our tests, the formation energies of CoSb, Co₂P, Zr₂Co, HfCo₂, FeGe, FeSi and Cr₃Si lay about 0.1 to 0.2 eV per atom above measured ones, but those of Pt's alloys with Cr or Fe (CrPt₃, FePt, FePt₃ and Fe₃Pt) lay about as far below.", "r²SCAN can give a metal moments that are too large, or that the real one lacks, and can choose the wrong order."], "values": {"formation_energy_eV_per_atom": -0.228, "energy_above_hull_meV_per_atom": 76, "cohesive_energy_eV_per_atom": 5.44, "band_gap_eV": 0.0, "states_at_fermi_level_per_eV_per_atom": 1.03, "unenhanced_sommerfeld_coefficient_mJ_per_K2_per_mol_of_atoms": 2.42, "density_g_per_cm3": 8.74, "volume_Å3_per_atom": 13.01, "magnetic_order": "ferrimagnetic", "kind_of_order_is_decided_in_this_method": true, "net_moment_μB_per_formula_unit": 0.69, "dimensions_of_bonding": 3, "is_polar": false, "nearest_neighbours_Å": {"V–Fe": 2.52, "V–Ru": 2.57}, "neighbours": {"V1": "8 Ru at 2.60 Å and 6 V (4 at 2.96 and 2 at 3.04 Å)", "V2": "4 Fe at 2.52 Å, 4 Ru at 2.57 Å and 6 V (1 at 2.82, 4 at 2.96 and 1 at 3.04 Å)", "Fe": "8 V at 2.52 Å, 2 Ru at 2.91 Å and 4 Fe at 2.96 Å", "Ru": "8 V (4 at 2.57 and 4 at 2.60 Å), 1 Fe at 2.91 Å and 5 Ru (4 at 2.96 and 1 at 3.09 Å)"}, "lowest_mixture_of_other_formulas": [{"formula": "V5Ru3", "space_group": "Cmmm", "share_of_atoms": 0.718, "formation_energy_eV_per_atom": -0.367, "structure_is_from": "Alexandria"}, {"formula": "VFe7", "space_group": "I4/mmm", "share_of_atoms": 0.154, "formation_energy_eV_per_atom": -0.08, "structure_is_from": "our own calculations"}, {"formula": "VFeRu2", "space_group": "Fm-3m", "share_of_atoms": 0.128, "formation_energy_eV_per_atom": -0.219, "structure_is_from": "the Materials Project"}], "energy_above_that_mixture_meV_per_atom": 76}, "structure": {"cell": {"a": 2.962, "c": 8.902}, "sites": [["V", "1a", 0, 0, 0], ["V", "2g", 0, 0, 0.3418], ["Fe", "1d", 0.5, 0.5, 0.5], ["Ru", "2h", 0.5, 0.5, 0.1737]], "relaxed_in": "r²SCAN", "before_relaxation": {"source": "a calculated one from the Alexandria database", "space_group": "P4/mmm", "cell": {"a": 2.976, "c": 8.873}, "sites": [["V", "1a", 0, 0, 0], ["V", "2g", 0, 0, 0.3464], ["Fe", "1d", 0.5, 0.5, 0.5], ["Ru", "2h", 0.5, 0.5, 0.1726]]}}, "run_times": {"relaxation_and_ground_state": ["The learned potential PET-OMat, first guess at the structure, which DFT may not use (6 atoms): 10 s on 4 vCPUs (AMD EPYC).", "r²SCAN single point, 3 runs (6 atoms, spin-polarised): from 73 s (128 k-points) to 3.1 min (486 k-points, light settings) on 4 vCPUs (AMD EPYC), summing to 7.3 min.", "r²SCAN relaxation, 3 runs (spin-polarised): from 12 s (6 atoms, 486 k-points, 7 steps) to 27 s (12 atoms, 280 k-points, 8 steps) on 16 vCPUs, summing to 51 s.", "r²SCAN single point, 16 runs: from 6 s (6 atoms, 588 k-points, light settings) to 29 s (12 atoms, 400 k-points, spin-polarised, light settings) on 4 vCPUs (AMD EPYC), summing to 4.4 min.", "r²SCAN single point, 8 runs (12 atoms, spin-polarised): from 10 s (294 k-points, light settings) to 22 s (576 k-points) on 16 vCPUs (AMD EPYC), summing to 1.8 min.", "r²SCAN single point with band energies (6 atoms, 1,152 k-points, bands at 247 k-points, spin-polarised): 13 s on 16 vCPUs (AMD EPYC).", "Together these used 94 vCPU-minutes."]}}